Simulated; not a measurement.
{"fragment": "SiH2Cl", "formula": "SiH2Cl", "covered_by": "I*, 10 in the cell, or 6.5 a nm²", "face": "TaSi₂(10-12)", "about": "Part of a network of reactions for the thermal atomic layer deposition of TaSi2 on itself. The slab was cut from the crystal at rev-vdW-DF2's lattice (a = 4.800, c = 6.586 Å), and is 7.6 Å thick, with its lowest 52% of atoms held and Si outermost. In rev-vdW-DF2 it had the lowest surface energy of 24 endings of 6 low-index faces that aren't polar, each in its smallest cell, at chemical potentials midway between those of the film's equilibria with its two neighbouring solids. In rev-vdW-DF2's tests of this slab with Cl, CO and an adatom, a finer k-mesh than the energies' moved an energy of adsorption by up to 0.009 eV (0.6%), a wider cell (where the site was the same) by 0.01 eV (0.7%), and more held layers by 0.06 eV (3.8%), where the percentages are of those energies' mean size.", "method": "Plane-wave PAW DFT in our DFT code. rev-vdW-DF2 made the structures and vibrations, from starts that learned potentials proposed, and r²SCAN+rVV10, optB88-vdW and RPBE are single points on those structures. optB88-vdW is close kin to rev-vdW-DF2, so their agreement shows little. RPBE has no dispersion, so it binds large fragments too weakly, to the slab and to each other. A star marks what is adsorbed. Energies are electronic, with no zero-point energy unless they say so. PET-MAD ran with D3 dispersion. The slab is Ta27Si60, with its lowest 45 atoms held, in a cell of 1.53 nm² by 25 Å, with a dipole correction. Its k-mesh is 2×2 shifted for structures and 3×3 shifted for energies, which are extrapolated from a Gaussian smearing of 0.2 eV. Each energy had a search for lower electronic states. rev-vdW-DF2's also tested for a magnet, and the other methods have spin only where it found one. In a bond or a structure the slab's atoms are marked (s) and the layer's (l), and z is from the slab's highest atom under the layer alone. Atoms count as bonded within 1.22 times the sum of their covalent radii plus 0.1 Å, and hollows of different stacking aren't told apart. Wavenumbers are with the slab held still, so by the reduced mass the stretch of a bond to one of its atoms is too low, by up to about half where that atom is much the lighter. The layer is held still too, so the stretch of a heavy atom's bond to one of its light atoms can be several times too low. The layer's copies are spectators, and whatever the equation names is added to them. Every structure has that same count, which stay whole on the slab but are arranged anew, and its energy is taken against the layer alone, as its own search arranged it, which needn't be the lowest way. What is added can squeeze the spectators into the rest of a small cell, which can cost more than on a wide face at this coverage. Only a metal atom that is added, bare or in a complex, may bond to spectators, and not if one of its ligands is their like. Any other bond to one counts as another species, and so as another step. Whether such a layer would form, or last at a process's temperature, isn't tested here.", "the_layer_alone_in_rev-vdW-DF2": {"copies_by_their_bonds": {"I to 1 Si and 1 Ta": 5, "I to 1 Si": 4, "I to 1 Ta": 1}, "it_rebuilds_the_face": "It moves atoms of the slab by up to about 0.8 Å."}, "known_errors": ["Against 9 binding energies of H, O and small molecules on Ru, Rh and Ir, derived from measurements, the mean absolute error was 0.33 eV (29% of the mean size) in rev-vdW-DF2, 0.49 (43%) in r²SCAN+rVV10, 0.33 (29%) in optB88-vdW and 0.29 (25%) in RPBE. In rev-vdW-DF2, all of them were too strong. RPBE's error is mostly that of NH₃ and two alkanes, which it binds too weakly or not at all. In rev-vdW-DF2, 7 differences between them of over 0.2 eV (0.61 on average) were 25% off, and 100% had the right sign. So rev-vdW-DF2 missed our pass mark (0.2 eV and 25%, with differences under 50% off and 85% right in sign). Trends between faces are barely tested. No measured case had a halogen, a precursor or a large ligand, or was on Mo or a compound.", "That check is of clean faces. Among spectators only two values were checked, water's binding among O on Ru and CO's barrier to burning among O on Rh (with 0.44 of a layer, against the measured 0.5), and the mean absolute error was 0.18 eV (20% of the mean size) in rev-vdW-DF2, 0.33 (37%) in r²SCAN+rVV10, 0.18 (21%) in optB88-vdW and 0.27 (30%) in RPBE. These are too few for a pass.", "A lower arrangement may exist. A fragment that is no step's reactant has seldom had such a start.", "Of 161 random states and tops on covered faces, a search twice as long from another seed found one lower by over 0.1 eV for 29 (18%), by 1.12 eV at most, and only a higher one for 25. It found one for 1 of the 2 that had none.", "In 14 random cases with no spin in the narrower cells, VASP's r²SCAN+rVV10 gave the saddles' heights over their two ends within 0.008 eV of this program's on average (1.0% of their mean size), and 0.04 eV at worst."], "search": "The learned potential PET-MAD relaxed 118 starts, and then 64 changes to the lowest. Some were set aside, as a spectator rose out of contact with the slab (18 starts); it bonded to a spectator (13 starts); two spectators came within bonding distance (12 starts); it broke up (7 starts); one of the slab's atoms left its site (1 start). Another learned potential relaxed the lowest again. DFT relaxed 5 of the proposed structures.", "reaction": "SiH4(g) + HCl(g) → SiH2Cl* + 1.5 H2(g)", "its_energy_eV": {"covered": {"rev-vdW-DF2": -0.15, "r²SCAN+rVV10": -0.04, "optB88-vdW": -0.08, "RPBE": 1.11, "range": "1.26 eV, 365% of their mean size (0.11 eV without RPBE)", "signs": "differ, but only by RPBE's"}, "clean": {"rev-vdW-DF2": -1.77, "r²SCAN+rVV10": -1.87, "optB88-vdW": -1.58, "RPBE": -0.99}}, "rise_from_the_clean_face_eV": {"rev-vdW-DF2": 1.62, "r²SCAN+rVV10": 1.83, "optB88-vdW": 1.5, "RPBE": 2.1, "range": "0.60 eV, 34% of their mean size (0.33 eV without RPBE)", "signs": "agree"}, "in_rev-vdW-DF2": {"bonded": "Si to 1 Si and 1 Ta; H to 1 Ta", "bonded_on_the_clean_face": "Si to 2 Si and 2 Ta; H to 1 Ta (×2)", "bonds_to_the_slab_Å": {"Si1–Si(s)": [2.27], "Si1–Ta(s)": [3.06], "H3–Ta(s)": [1.97]}, "own_bonds_Å": {"Si1–H2": 1.48, "Si1–H3": 1.6, "Si1–Cl4": 2.09}, "bader_charge_e": -0.24, "bader_charges_e": {"Si1": 1.76, "H2": -0.63, "H3": -0.63, "Cl4": -0.74}, "work_function_eV": {"the_layer_alone": 4.92, "with_it": 5.01}, "wavenumbers_cm-1": "70 91 117 190 293 466 497 679 704 1185 1575 2194", "to_the_nearest_spectators_Å": ["H2–I(l) 2.78", "Si1–I(l) 3.47", "Cl4–I(l) 3.52"], "structure_Å": "Si1 0.00 0.00 1.26; H2 -0.53 1.38 1.30; H3 1.46 0.22 0.62; Cl4 0.30 -0.51 3.26; Ta(s) 1.63 -0.04 -1.33; Si(s) -0.79 -1.12 -0.55; I(l) -1.61 3.81 2.08; I(l) 2.15 2.59 2.10; I(l) 1.95 -3.21 1.72"}, "doubts": ["Some of these results are doubtful; see the notes after them."], "notes_on_the_results": {"doubts": ["In rev-vdW-DF2 1 of 5 starts of SiH2Cl* didn't stay as they were. The lowest of those bonded to a spectator, or changed or pushed off one, 0.04 eV above the given state."]}, "run_times": ["a search for a fragment's layers with the learned potential PET-MAD (103 atoms): 1,424 s on 16 vCPUs (AMD EPYC).", "anneals by molecular dynamics, and relaxations with a learned potential, and not DFT (97 atoms): 120 s on one shared H100.", "relaxations with a learned potential, and not DFT, 2 runs (97 to 101 atoms): 1 s each on one shared H100.", "rev-vdW-DF2 relaxation of a slab in our DFT code, 10 runs (97 to 101 atoms): 125 to 321 s each on 16 vCPUs (AMD EPYC, Intel Xeon).", "rev-vdW-DF2 single point on a slab in our DFT code, with a search for lower electronic states, 5 runs (97 to 101 atoms): 39 to 442 s each on 16 vCPUs (AMD EPYC).", "a search for a fragment's poses with the learned potential PET-MAD (91 atoms): 134 s on 16 vCPUs (AMD EPYC).", "a search for a fragment's poses among spectators with the learned potential PET-MAD (101 atoms): 457 s on 16 vCPUs (AMD EPYC).", "r²SCAN+rVV10 single point on a slab in our DFT code, with a search for lower electronic states, 2 runs (97 to 101 atoms): 289 to 857 s each on 16 vCPUs (AMD EPYC, Intel Xeon).", "optB88-vdW single point on a slab in our DFT code, with a search for lower electronic states, 2 runs (97 to 101 atoms): 69 to 102 s each on 16 vCPUs (AMD EPYC).", "RPBE single point on a slab in our DFT code, with a search for lower electronic states, 2 runs (97 to 101 atoms): 58 to 97 s each on 16 vCPUs (AMD EPYC).", "rev-vdW-DF2 force constants of an adsorbate by finite differences in our DFT code (101 atoms): 548 s on 16 vCPUs (AMD EPYC)."]}